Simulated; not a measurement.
{"series": "Binding of L, with a charge of 0, to give Ag(I) with 1 × L, at a net charge of +1", "what_changes": "the ligand L", "about": "These values are gathered from the members' own records, and the series may have further members that aren't given here. A pair of members is compared in the methods that have both. The methods disagree on it if two put it in opposite orders, each by more than any stated margin, and it's otherwise too close to tell if one is within that margin. Signs are counted likewise. A percentage is null where the mean size is within the margin. Agreement between methods doesn't show that they're right.", "quantities": [{"quantity": "log₁₀ K of binding, with 12 outer waters", "methods_and_checks": ["Single points in def2-TZVPD and SMD water, with any CCSD(T) in a local approximation (DLPNO) and near its basis limit, on B3LYP-D4's structures and vibrations of the lowest forms that a learned potential proposed, at 25 °C. Any CCSD(T) has ωB97M-V's outer waters. All methods share their arrangements, which scatter by about 6 kJ/mol a solute, so small differences between members may be chance. Against 553 binding constants that were measured, or follow from measured constants, ωB97M-V's values with 12 outer waters were 2.5 powers of ten off on average (50% of their mean size), with a mean error of +1.8. The other methods' average misses were: PBE0-D3(BJ) 3.3, r²SCAN-D4 2.9, CCSD(T) 2.5 (on 131). Between like-charged cases that differ only in the ion or the ligand, the 2741 changes were off by 67% of their measured mean size, and 92% of the 1754 of a power of ten or more had the right sign. Within one oxidation state, the 2708 changes were off by 67% of their measured mean size, and 92% of the 1736 of a power of ten or more had the right sign. The check of ωB97M-V, whose marks were 2 powers of ten, 50% and 85%, was missed."], "members": [{"member": "1,2,4-triazole, as C₂H₃N₃", "note": "[Ag(H₂O)₄]⁺ + C₂H₃N₃ ⇌ [Ag(C₂H₃N₃)(H₂O)₂]⁺ + 2 H₂O. Its record lists a doubt.", "ωB97M-V": -0.2, "PBE0-D3(BJ)": 0.2, "r²SCAN-D4": 0.3}, {"member": "ammonia, as NH₃", "note": "[Ag(H₂O)₄]⁺ + NH₃ ⇌ [Ag(NH₃)(H₂O)]⁺ + 3 H₂O. Its record lists a doubt.", "ωB97M-V": 2.3, "PBE0-D3(BJ)": 4.7, "r²SCAN-D4": 3.7}, {"member": "benzotriazole, as C₆H₅N₃", "note": "[Ag(H₂O)₄]⁺ + C₆H₅N₃ ⇌ [Ag(C₆H₅N₃)(H₂O)₃]⁺ + H₂O. Its record lists a doubt.", "ωB97M-V": 0.4, "PBE0-D3(BJ)": 0.9, "r²SCAN-D4": 1.1}, {"member": "ethanolamine, as C₂H₇NO", "note": "[Ag(H₂O)₄]⁺ + C₂H₇NO ⇌ [Ag(C₂H₇NO)(H₂O)]⁺ + 3 H₂O. Its record lists a doubt.", "ωB97M-V": 2.7, "PBE0-D3(BJ)": 4.2, "r²SCAN-D4": 3.9}, {"member": "ethylenediamine, as C₂H₈N₂", "note": "[Ag(H₂O)₄]⁺ + C₂H₈N₂ ⇌ [Ag(C₂H₈N₂)(H₂O)₂]⁺ + 2 H₂O. Its record lists a doubt.", "ωB97M-V": 4.8, "PBE0-D3(BJ)": 5.3, "r²SCAN-D4": 4.1}, {"member": "hydroxylamine, as NH₂OH", "note": "[Ag(H₂O)₄]⁺ + NH₂OH ⇌ [Ag(NH₂OH)(H₂O)₂]⁺ + 2 H₂O. Its record lists a doubt.", "ωB97M-V": 0.8, "PBE0-D3(BJ)": 2.5, "r²SCAN-D4": 1.5}, {"member": "imidazole, as C₃H₄N₂", "note": "[Ag(H₂O)₄]⁺ + C₃H₄N₂ ⇌ [Ag(C₃H₄N₂)(H₂O)₂]⁺ + 2 H₂O. Its record lists a doubt.", "ωB97M-V": 1.7, "PBE0-D3(BJ)": 3.4, "r²SCAN-D4": 3.2}, {"member": "pyrazole, as C₃H₄N₂", "note": "[Ag(H₂O)₄]⁺ + C₃H₄N₂ ⇌ [Ag(C₃H₄N₂)(H₂O)₂]⁺ + 2 H₂O. Its record lists a doubt.", "ωB97M-V": 2.9, "PBE0-D3(BJ)": 3.8, "r²SCAN-D4": 3.6}], "agreement": {"margin": 0.5, "all methods": {"on_each_member's_sign": {"agree": 6, "disagree": 0, "too_close_to_tell": 2}, "on_each_pair's_order": {"agree": 19, "disagree": 1, "too_close_to_tell": 8}}, "PBE0-D3(BJ) against ωB97M-V": {"on_each_member's_sign": {"agree": 6, "disagree": 0, "too_close_to_tell": 2}, "on_each_pair's_order": {"agree": 23, "disagree": 1, "too_close_to_tell": 4}, "mean_difference": 1.2, "mean_absolute_difference_as_percent_of_the_mean_size": 60.8, "mean_absolute_difference_in_changes_between_members_as_percent_of_their_mean_size": 45.0}, "r²SCAN-D4 against ωB97M-V": {"on_each_member's_sign": {"agree": 6, "disagree": 0, "too_close_to_tell": 2}, "on_each_pair's_order": {"agree": 19, "disagree": 0, "too_close_to_tell": 9}, "mean_difference": 0.75, "mean_absolute_difference_as_percent_of_the_mean_size": 46.8, "mean_absolute_difference_in_changes_between_members_as_percent_of_their_mean_size": 39.8}}}, {"quantity": "log₁₀ K of binding, with no outer waters", "methods_and_checks": ["Single points in def2-TZVPD and SMD water, with any CCSD(T) in a local approximation (DLPNO) and near its basis limit, on B3LYP-D4's structures and vibrations of the lowest forms that a learned potential proposed, at 25 °C. Each species' form was chosen by ωB97M-V, allowing for outer waters, and so needn't be its lowest without them, or in another method. Against 553 binding constants that were measured, or follow from measured constants, ωB97M-V's values with no outer waters were 9.3 powers of ten off on average (185% of their mean size), with a mean error of +9.3. The other methods' average misses were: PBE0-D3(BJ) 10.0, r²SCAN-D4 10.1, LC-ωPBE-D3(BJ) 10.4, CCSD(T) 9.1 (on 188). Between like-charged cases that differ only in the ion or the ligand, the 2741 changes were off by 121% of their measured mean size, and 93% of the 1754 of a power of ten or more had the right sign. Within one oxidation state, the 2708 changes were off by 120% of their measured mean size, and 93% of the 1736 of a power of ten or more had the right sign. The check of ωB97M-V, whose marks were 2 powers of ten, 50% and 85%, was missed."], "members": [{"member": "1,2,4-triazole, as C₂H₃N₃", "note": "[Ag(H₂O)₅]⁺ + C₂H₃N₃ ⇌ [Ag(C₂H₃N₃)(H₂O)₂]⁺ + 3 H₂O. Its record lists a doubt.", "ωB97M-V": 4.2, "PBE0-D3(BJ)": 5.7, "r²SCAN-D4": 4.6, "LC-ωPBE-D3(BJ)": 6.5, "CCSD(T)": 6.6}, {"member": "ammonia, as NH₃", "note": "[Ag(H₂O)₅]⁺ + NH₃ ⇌ [Ag(NH₃)(H₂O)₃]⁺ + 2 H₂O. Its record lists a doubt.", "ωB97M-V": 6.9, "PBE0-D3(BJ)": 7.9, "r²SCAN-D4": 7.4, "LC-ωPBE-D3(BJ)": 8.1, "CCSD(T)": 8.0}, {"member": "benzotriazole, as C₆H₅N₃", "note": "[Ag(H₂O)₅]⁺ + C₆H₅N₃ ⇌ [Ag(C₆H₅N₃)(H₂O)₃]⁺ + 2 H₂O. Its record lists a doubt.", "ωB97M-V": -1.0, "PBE0-D3(BJ)": 0.6, "r²SCAN-D4": 0.1, "LC-ωPBE-D3(BJ)": 0.7, "CCSD(T)": 0.5}, {"member": "ethanolamine, as C₂H₇NO", "note": "[Ag(H₂O)₅]⁺ + C₂H₇NO ⇌ [Ag(C₂H₇NO)(H₂O)]⁺ + 4 H₂O. Its record lists a doubt.", "ωB97M-V": 7.7, "PBE0-D3(BJ)": 9.4, "r²SCAN-D4": 8.3, "LC-ωPBE-D3(BJ)": 10.1, "CCSD(T)": 10.3}, {"member": "ethylenediamine, as C₂H₈N₂", "note": "[Ag(H₂O)₅]⁺ + C₂H₈N₂ ⇌ [Ag(C₂H₈N₂)(H₂O)₂]⁺ + 3 H₂O. Its record lists a doubt.", "ωB97M-V": 9.0, "PBE0-D3(BJ)": 10.3, "r²SCAN-D4": 9.3, "LC-ωPBE-D3(BJ)": 11.2, "CCSD(T)": 10.5}, {"member": "hydroxylamine, as NH₂OH", "note": "[Ag(H₂O)₅]⁺ + NH₂OH ⇌ [Ag(NH₂OH)(H₂O)₃]⁺ + 2 H₂O. Its record lists a doubt.", "ωB97M-V": 4.7, "PBE0-D3(BJ)": 6.2, "r²SCAN-D4": 5.7, "LC-ωPBE-D3(BJ)": 6.0, "CCSD(T)": 6.0}, {"member": "imidazole, as C₃H₄N₂", "note": "[Ag(H₂O)₅]⁺ + C₃H₄N₂ ⇌ [Ag(C₃H₄N₂)(H₂O)₂]⁺ + 3 H₂O. Its record lists a doubt.", "ωB97M-V": 5.5, "PBE0-D3(BJ)": 7.2, "r²SCAN-D4": 6.2, "LC-ωPBE-D3(BJ)": 7.9, "CCSD(T)": 8.0}, {"member": "pyrazole, as C₃H₄N₂", "note": "[Ag(H₂O)₅]⁺ + C₃H₄N₂ ⇌ [Ag(C₃H₄N₂)(H₂O)₃]⁺ + 2 H₂O. Its record lists a doubt.", "ωB97M-V": 3.1, "PBE0-D3(BJ)": 4.0, "r²SCAN-D4": 3.6, "LC-ωPBE-D3(BJ)": 4.7, "CCSD(T)": 4.5}], "agreement": {"margin": 0.5, "all methods": {"on_each_member's_sign": {"agree": 7, "disagree": 1}, "on_each_pair's_order": {"agree": 24, "disagree": 1, "too_close_to_tell": 3}}, "PBE0-D3(BJ) against ωB97M-V": {"on_each_member's_sign": {"agree": 7, "disagree": 1}, "on_each_pair's_order": {"agree": 27, "disagree": 0, "too_close_to_tell": 1}, "mean_difference": 1.4, "mean_absolute_difference_as_percent_of_the_mean_size": 26.6, "mean_absolute_difference_in_changes_between_members_as_percent_of_their_mean_size": 9.8}, "r²SCAN-D4 against ωB97M-V": {"on_each_member's_sign": {"agree": 7, "disagree": 0, "too_close_to_tell": 1}, "on_each_pair's_order": {"agree": 26, "disagree": 0, "too_close_to_tell": 2}, "mean_difference": 0.638, "mean_absolute_difference_as_percent_of_the_mean_size": 12.1, "mean_absolute_difference_in_changes_between_members_as_percent_of_their_mean_size": 9.1}, "LC-ωPBE-D3(BJ) against ωB97M-V": {"on_each_member's_sign": {"agree": 7, "disagree": 1}, "on_each_pair's_order": {"agree": 26, "disagree": 0, "too_close_to_tell": 2}, "mean_difference": 1.89, "mean_absolute_difference_as_percent_of_the_mean_size": 35.9, "mean_absolute_difference_in_changes_between_members_as_percent_of_their_mean_size": 16.2}, "CCSD(T) against ωB97M-V": {"on_each_member's_sign": {"agree": 7, "disagree": 0, "too_close_to_tell": 1}, "on_each_pair's_order": {"agree": 25, "disagree": 0, "too_close_to_tell": 3}, "mean_difference": 1.79, "mean_absolute_difference_as_percent_of_the_mean_size": 34.0, "mean_absolute_difference_in_changes_between_members_as_percent_of_their_mean_size": 19.1}}}, {"quantity": "the product's shortest bond from the centre to that ligand, in Å", "methods_and_checks": ["B3LYP-D4 in C-PCM water, with no outer waters. Each species' form was chosen by ωB97M-V, allowing for outer waters, and so needn't be its lowest without them, or in another method."], "members": [{"member": "1,2,4-triazole, as C₂H₃N₃", "note": "In [Ag(C₂H₃N₃)(H₂O)₂]⁺.", "B3LYP-D4": 2.142}, {"member": "ammonia, as NH₃", "note": "In [Ag(NH₃)(H₂O)₃]⁺.", "B3LYP-D4": 2.203}, {"member": "benzotriazole, as C₆H₅N₃", "note": "In [Ag(C₆H₅N₃)(H₂O)₃]⁺.", "B3LYP-D4": 2.21}, {"member": "ethanolamine, as C₂H₇NO", "note": "In [Ag(C₂H₇NO)(H₂O)]⁺.", "B3LYP-D4": 2.171}, {"member": "ethylenediamine, as C₂H₈N₂", "note": "In [Ag(C₂H₈N₂)(H₂O)₂]⁺.", "B3LYP-D4": 2.354}, {"member": "hydroxylamine, as NH₂OH", "note": "In [Ag(NH₂OH)(H₂O)₃]⁺.", "B3LYP-D4": 2.227}, {"member": "imidazole, as C₃H₄N₂", "note": "In [Ag(C₃H₄N₂)(H₂O)₂]⁺.", "B3LYP-D4": 2.122}, {"member": "pyrazole, as C₃H₄N₂", "note": "In [Ag(C₃H₄N₂)(H₂O)₃]⁺.", "B3LYP-D4": 2.179}]}]}